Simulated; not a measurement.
{"formula": "AlNbCl8", "space_group": "Cmcm", "property": "spin–orbit splittings at the band edges", "method": {"name": "r²SCAN with spin–orbit coupling", "program": "dft", "known_error": "In our tests on 11 semiconductors with no atom heavier than tellurium, r²SCAN's split-off energies were typically 5% under the measured ones (in Carrier and Wei, arXiv:cond-mat/0403409), while its gaps are usually too narrow, and its spin splittings have had only one test against measurement (Sakano et al., arXiv:1205.3005)."}, "notes": ["The bands, and so the gap, were made self-consistent with spin–orbit coupling, with no atom moved.", "The crystal has an inversion, which with time reversal keeps every level twofold, so no band's spins are split.", "Coordinates of k are in the reciprocal axes of the conventional cell.", "The remaining notes are on the crystal's structure and ground state.", "In a crystal of molecules, the gap in r²SCAN+rVV10 was typically 35 to 45% narrower than by G₀W₀ in our tests."], "structure": {"cell": {"a": 7.674, "b": 17.069, "c": 8.124}, "sites": [["Al", "4c", 0, 0.1853, 0.25], ["Nb", "4c", 0, 0.3922, 0.25], ["Cl", "8f", 0, 0.119, 0.0326], ["Cl", "8f", 0, 0.3699, 0.5303], ["Cl", "8g", 0.216, 0.2708, 0.25], ["Cl", "8g", 0.2266, 0.4748, 0.25]], "relaxed_in": "r²SCAN+rVV10", "starting_structure": "a calculated one from the Materials Project"}, "values": {"r²SCAN_gap_without_the_coupling_eV": 2.37, "r²SCAN_gap_with_the_coupling_eV": 2.37, "valence_top_at": "near k = (0.29, 0.96, 0)", "conduction_bottom_at": "near k = (0, 0, 0.33)", "valence_spin_splitting_meV": 0, "valence_spin_splitting_coefficient_α_eV_Å": 0, "conduction_spin_splitting_meV": 0, "conduction_spin_splitting_coefficient_α_eV_Å": 0}, "ground_state": {"method": "r²SCAN+rVV10", "program": "dft", "energy_above_hull_meV_per_atom": 20, "magnetic_order": "none"}, "notes_on_the_results": {"notes": ["Without the coupling, neither edge is a threefold level that lies clear of the other bands, so no split-off energy is given."]}, "run_times": {"this_property": ["r²SCAN single point, 2 runs (20 atoms): 9 s (3×3×3 k-mesh) and 18 s (90 k-points) on 4 vCPUs (Intel Xeon).", "r²SCAN single point with band energies, 2 runs (20 atoms, 3×3×3 k-mesh): 14 s (bands at 22 k-points) and 33 s (bands at 55 k-points) on 4 vCPUs (Intel Xeon 6975P-C).", "r²SCAN+SOC single point with band energies (20 atoms, 3×3×3 k-mesh, with a search for the band edges over many further k-points): 20 s on 16 vCPUs (AMD EPYC).", "Together these used 10 vCPU-minutes."]}}